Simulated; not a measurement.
{"formula": "BaMgSbF7", "space_group": "P2_1/c", "property": "effective masses", "method": {"name": "r²SCAN without spin–orbit coupling or phonons, as the bare bands' conductivity masses, averaged over each edge's carriers at 300 K", "program": "The DFT code and BoltzTraP2 26.3.1", "known_error": "We have no test on bands as narrow as its holes', whose masses depend strongly on the functional, and whose real carriers often hop as small polarons, while in our tests the electrons' masses of 12 semiconductors were 8% off HSE06's."}, "notes": ["A carrier's mass is the harmonic mean over directions.", "The distance to the next band is the least at one k-point, among the states within 0.1 eV of the edge.", "A density-of-states mass gives the effective density of states at 300 K, and can lie under the conductivity mass where a band isn't parabolic.", "Spin–orbit coupling on its heavy atoms can change the masses markedly.", "Coordinates of k are in the reciprocal axes of the conventional cell.", "The remaining notes are on the crystal's structure and ground state.", "The gap of a halide in r²SCAN is typically 25 to 35% too narrow, by our tests."], "structure": {"cell": {"a": 5.91, "b": 10.563, "c": 9.775, "beta": 95.37}, "sites": [["Ba", "4e", 0.2355, 0.15, 0.0456], ["Mg", "4e", 0.2103, 0.6465, 0.7977], ["Sb", "4e", 0.3075, 0.5784, 0.1475], ["F", "4e", 0.0544, 0.6883, 0.2364], ["F", "4e", 0.0441, 0.1329, 0.594], ["F", "4e", 0.106, 0.5768, 0.621], ["F", "4e", 0.3464, 0.0257, 0.3396], ["F", "4e", 0.3983, 0.6964, 0.97], ["F", "4e", 0.3731, 0.522, 0.3505], ["F", "4e", 0.4651, 0.7404, 0.2243]], "relaxed_in": "r²SCAN", "starting_structure": "a calculated one from the Alexandria database"}, "values": {"electron_mass_mₑ": 2.3, "electron_masses_by_direction_mₑ": {"at 13° from a": 1.9, "along b": 2.4, "at 13° from the normal to the ab plane": 2.5}, "electron_density_of_states_mass_mₑ": 2.2, "effective_density_of_conduction_states_at_300_K_per_cm3": 8.4e+19, "conduction_bottom_at": "Γ", "distance_to_the_next_conduction_band_eV": 0.14, "hole_mass_mₑ": 10, "hole_masses_by_direction_mₑ": {"along b": 6.0, "at 6° from c": 10, "at 6° from the normal to the bc plane": 42}, "hole_density_of_states_mass_mₑ": 9.3, "effective_density_of_valence_states_at_300_K_per_cm3": 7.1e+20, "valence_top_at": "zone-boundary point k = (0.5, 0, 0)", "distance_to_the_next_valence_band_eV": 0.0}, "ground_state": {"method": "r²SCAN", "program": "dft", "energy_above_hull_meV_per_atom": 70, "magnetic_order": "none"}, "run_times": {"this_property": ["r²SCAN single point with band energies, 6 runs (40 atoms, 20 k-points): from 12 s (bands at 33 k-points) to 2.1 min (bands at 320 k-points) on 16 vCPUs, summing to 6.5 min.", "BoltzTraP2, band interpolation and Boltzmann transport (40 atoms, 8 bands, 626 irreducible k-points): 12 s on 4 vCPUs (Intel Xeon).", "Together these used 1.7 vCPU-hours."]}}